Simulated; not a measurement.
{"formula": "La2NiSb", "space_group": "Pnma", "property": "orbital make-up of the electronic states", "method": {"name": "r²SCAN+rVV10, with Löwdin's projections of the states", "program": "our DFT code", "known_error": "In our tests on 61 crystals, our DFT code and VASP agreed within 0.05 eV on a centre and 1 point on a share nine times in ten, but another choice of orbitals often changes a share by 10 to 60% of itself, and typically moves a centre by 0.1 eV, or by 0.3 for an early metal's d and 0.7 for a metal's p."}, "notes": ["Our DFT code projects the states on free atoms' orbitals, made orthogonal by Löwdin's method, and our own script averages over energy, so counts and shares are approximate.", "A shell's centre is the mean energy of the middle 80% of its filled states, over all its element's atoms, and its marks are the means around their 10% and 90% points. Its count includes its share of the bonds, so a formally empty shell has one too.", "Energies are from the Fermi level, and states are counted down to −12 eV, or −17 for La 5d, Sb 5s and Sb 5p. A shell may have gaps between its marks, so its centre is a mean and needn't be a level. Weight in a distant band can pull a mark far out, and the centre too.", "Densities of states are of both spins, and are converged to about 5%, except beside narrow peaks and in dips. Those at the Fermi level are averaged over about 0.1 eV, so beside a steep edge they take in its tail.", "The rest of the states lies in shells that aren't named, such as most elements' outer s, or in no orbital, as between the atoms. Most metals' empty p shells aren't projected on, so their neighbours' counts and shares take in part of that weight.", "The d shell of La is wide enough to take in part of the neighbours' states, so its weight in the filled states and at the Fermi level can be too high.", "The f shell of La is empty in the free atom, so its count is mixed in from other states, and its weight in the filled states and at the Fermi level depends much on the projection.", "These states are calculated without spin–orbit coupling, which would split Sb 5p."], "caution": "The crystal's structure or ground state is in some doubt; see the notes after the results.", "structure": {"cell": {"a": 8.239, "b": 4.565, "c": 11.73}, "sites": [["La", "4c", 0.0377, 0.25, 0.1994], ["La", "4c", 0.2813, 0.25, 0.9503], ["Ni", "4c", 0.4366, 0.25, 0.5196], ["Sb", "4c", 0.1719, 0.25, 0.6572]], "relaxed_in": "r²SCAN+rVV10", "starting_structure": "a calculated one from the Open Quantum Materials Database"}, "values": {"filled_shells": {"La 5d": {"electrons_per_atom": 2.2, "centre_eV": -2.07, "lower_mark_eV": -5.3, "upper_mark_eV": -0.3}, "La 4f": {"electrons_per_atom": 0.2, "centre_eV": -1.63, "lower_mark_eV": -3.3, "upper_mark_eV": -0.3}, "Ni 3d": {"electrons_per_atom": 8.8, "centre_eV": -1.84, "lower_mark_eV": -2.7, "upper_mark_eV": -0.9}, "Sb 5s": {"electrons_per_atom": 1.5, "centre_eV": -9.42, "lower_mark_eV": -9.6, "upper_mark_eV": -8.4}, "Sb 5p": {"electrons_per_atom": 3.7, "centre_eV": -2.67, "lower_mark_eV": -3.9, "upper_mark_eV": -1.2}}, "states_at_the_fermi_level_per_eV_per_atom": 0.29, "mean_states_per_eV_per_atom_in_ranges_from_the_fermi_level": {"−1.5 to 0 eV": 0.95, "−0.3 to 0 eV": 0.64, "0 to 0.3 eV": 0.66, "0 to 1.5 eV": 0.88}, "shares_at_the_fermi_level_percent": {"La 5d": 63, "Ni 3d": 12, "La 4f": 6, "Sb 5p": 6, "the rest": 12}, "states_at_the_fermi_level_per_eV_per_atom_of_its_element": {"La 5d": 0.36, "La 4f": 0.037, "Ni 3d": 0.14, "Sb 5s": 0.005, "Sb 5p": 0.064}}, "ground_state": {"method": "r²SCAN+rVV10", "program": "our DFT code", "energy_above_hull_meV_per_atom": 0, "magnetic_order": "antiferromagnetic"}, "notes_on_the_results": {"notes": ["Within 1.5 eV of the Fermi level the density of states, per eV and atom and averaged over about 0.1 eV, is highest (1.71) at −1.45 eV. It stays above half of that from −2.88 to −1.12 eV. Within 1.5 eV of the Fermi level it is lowest (0.29) at the Fermi level.", "The remaining notes are on the crystal's structure and ground state.", "Only some starts reach its moments, and DFT often gives such a metal moments that the real one lacks, so this one's may not be real."]}, "run_times": {"this_property": ["Our DFT code, r²SCAN+rVV10 single point with density of states (16 atoms, 120 k-points, 720-point k-mesh for the density of states, spin-polarised): 5.2 min on 16 vCPUs (AMD EPYC)."]}}